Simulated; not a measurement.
{"formula": "LiTaSiO5", "space_group": "P2_1/c", "property": "effective masses", "method": {"name": "r²SCAN without spin–orbit coupling or phonons, as the bare bands' conductivity masses, averaged over each edge's carriers at 300 K", "program": "The DFT code and BoltzTraP2 26.3.1", "known_error": "We have no test on bands as narrow as its holes', whose masses depend strongly on the functional, and whose real carriers often hop as small polarons, while in our tests the electrons' masses of 12 semiconductors were 8% off HSE06's."}, "notes": ["A carrier's mass is the harmonic mean over directions.", "The distance to the next band is the least at one k-point, among the states within 0.1 eV of the edge.", "Spin–orbit coupling on its heavy atoms can change the masses markedly.", "Coordinates of k are in the reciprocal axes of the conventional cell.", "The remaining notes are on the crystal's structure and ground state.", "In a wide-gap oxide of Ti, V, Nb, Ta, Mo or W, the gap in r²SCAN is typically 0 to 15% below the measured edge of absorption, by our tests."], "values": {"electron_mass_mₑ": 1.4, "electron_masses_by_direction_mₑ": {"at 3° from c": 0.7, "at 3° from the normal to the bc plane": 1.6, "along b": 22}, "electron_density_of_states_mass_mₑ": 3.4, "effective_density_of_conduction_states_at_300_K_per_cm3": 1.6e+20, "conduction_bottom_at": "zone-boundary point k = (0.5, 0.5, 0)", "distance_to_the_next_conduction_band_eV": 0.0, "hole_mass_mₑ": 3.1, "hole_masses_by_direction_mₑ": {"normal to the bc plane": 1.7, "along c": 4.2, "along b": 6.4}, "hole_density_of_states_mass_mₑ": 7.0, "effective_density_of_valence_states_at_300_K_per_cm3": 4.6e+20, "valence_top_at": "zone-boundary point k = (0.5, 0.5, 0)", "distance_to_the_next_valence_band_eV": 0.0}, "structure": {"cell": {"a": 7.445, "b": 7.885, "c": 7.471, "beta": 119.45}, "sites": [["Li", "4e", 0.2509, 0.0672, 0.3081], ["Ta", "4e", 0.2484, 0.7395, 0.5083], ["Si", "4e", 0.2495, 0.11, 0.741], ["O", "4e", 0.0573, 0.2425, 0.6466], ["O", "4e", 0.2357, 0.5119, 0.4092], ["O", "4e", 0.2512, 0.6719, 0.7526], ["O", "4e", 0.258, 0.5079, 0.0671], ["O", "4e", 0.4446, 0.2386, 0.8525]], "relaxed_in": "r²SCAN", "starting_structure": "a measured one from the Crystallography Open Database"}, "ground_state": {"method": "r²SCAN", "program": "dft", "energy_above_hull_meV_per_atom": 0, "magnetic_order": "none"}, "notes_on_the_results": {"notes": ["Two bands meet at the conduction bottom, to within 5 meV.", "Two bands meet at the valence top, to within 5 meV."]}, "run_times": {"this_property": ["r²SCAN single point with band energies, 5 runs (32 atoms, 3×3×3 k-mesh): from 14 s (bands at 52 k-points) to 48 s (bands at 320 k-points) on 16 vCPUs (AMD EPYC), summing to 2.5 min.", "BoltzTraP2, band interpolation and Boltzmann transport (32 atoms, 12 bands, 560 irreducible k-points): 6 s on 4 vCPUs (AMD EPYC).", "Together these used 40 vCPU-minutes."]}}